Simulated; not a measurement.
{"formula": "CoPTe", "space_group": "Pca2_1", "property": "refractive index and optical absorption", "method": {"name": "r²SCAN by independent particles, moved to HSE06's gap, without excitons, local fields, phonons or spin–orbit coupling", "program": "dft", "known_error": "In our tests on 54 crystals with direct gaps over 1.2 eV, it missed the refractive index measured below the gap by 3% on average, while Abbe numbers were about a quarter too high, and absorption near the edge was often only half the measured."}, "notes": ["If p, d or f levels of Te form a band edge, spin–orbit coupling mixes them, which can brighten a weak or forbidden transition, though not one that parity forbids, and can shrink the spread between polarisations.", "The onsets share the error of HSE06's gap. In our tests on eight compounds of Cr, Fe, Co or Ni without moments, HSE06's gap was always wider than the measured one, by 0.5 to 2.3 eV, about as much as it lay above plain r²SCAN's.", "Coordinates of k are in the reciprocal axes of the conventional cell."], "caution": "Some of these results are doubtful; see the notes after them.", "values": {"refractive_index_at_long_wavelengths": 4.49, "electronic_permittivity": 20.2, "refractive_index_at_589_nm": 5.94, "refractive_index_at_589_nm_by_polarisation": {"along a": 5.85, "along b": 6.15, "along c": 5.82}, "birefringence_at_long_wavelengths": 0.204, "birefringence_at_589_nm": 0.33, "abbe_number": null, "onset_of_direct_absorption_at_1_per_μm_eV": 1.43, "onset_above_band_gap_eV": 0.35, "onset_of_direct_absorption_at_10_per_μm_eV": 1.77, "direct_absorption_at_589_nm_per_μm": 33, "efficiency_of_an_ideal_solar_cell_0.5_μm_thick_by_direct_absorption_percent": 22.9}, "structure": {"cell": {"a": 5.842, "b": 5.865, "c": 5.846}, "sites": [["Co", "4a", -0.0196, 0.2782, 0], ["P", "4a", 0.1271, 0.6148, 0.1336], ["Te", "4a", 0.1193, 0.139, 0.3858]], "relaxed_in": "r²SCAN", "starting_structure": "a guess, made by putting other elements into a known structure and scaling its cell"}, "ground_state": {"method": "r²SCAN", "program": "dft", "energy_above_hull_meV_per_atom": 113, "magnetic_order": "none"}, "notes_on_the_results": {"notes": ["Every transition is moved up by 0.49 eV, which makes the least direct gap 1.30 eV, as in HSE06. The band gap in HSE06 is 1.07 eV, and without phonons nothing is absorbed between the two.", "The transition across r²SCAN's least direct gap, at a point near k = (0, 0.27, 0), is weak: its Kane energy 2|p|²/m is 0.04 eV, as a mean over polarisations (0.11 along a, 0.00 along b and 0.00 along c). The first transition at that point whose mean Kane energy is 1 eV or more lies 1.90 eV higher.", "Some polarisation reaches 1 per μm at 1.40 eV, and at 1.49 eV all of them do, a spread of 0.10 eV. By axis, it is first reached at 1.44 eV along a, 1.40 eV along b and 1.49 eV along c.", "Up to 8 eV, the mean ε₂, smoothed by 0.1 eV, has a peak of 28 at 2.7 eV.", "Light of 589 nm lies above the direct gap, so the index there is the real part of a complex one, which we haven't tested and which can change fast with the wavelength. The mean index doesn't rise from 656 nm to 486, where it is 5.93 and 5.52, so it has no Abbe number.", "Sunlight (AM1.5G) offers 44.9 mA/cm² above the band gap of 1.07 eV, of which a film 500 nm thick on a mirror, with no reflection at its front, absorbs 32.3 by direct transitions. With only the radiative loss of a perfect absorber with that gap, a film's efficiency would be 22.9%.", "Spin–orbit coupling, which is left out, narrows the least direct gap by 0.12 eV, and may move the onsets by as much.", "If this gap lies between the filled and the empty d levels of Co, HSE06 may overstate it, since in pyrite it sets such levels over 1 eV farther apart than GW does (Zhang and Jiang, 2021, Front. Chem. 9, 747972). The onsets would then be too high, and the index too low.", "The remaining notes are on the crystal's structure and ground state.", "Another structure of this formula, one built by analogy with a form of CoPSe, in space group Pbca, lies 58 meV per atom below the crystal.", "Without spin–orbit coupling, a narrow gap in r²SCAN of a compound of Sb, Te, Hg or Tl can be too wide as well as too narrow."]}, "run_times": {"this_property": ["HSE06 single point with band energies (12 atoms, 5×5×5 k-mesh, bands at 14 k-points): 54 s on 16 vCPUs (AMD EPYC).", "r²SCAN single point with independent-particle optics (12 atoms, 150 k-points, 75-point k-mesh for the optics, 137 bands, k·p interpolation between the k-points): 85 s on 4 vCPUs (AMD EPYC).", "r²SCAN single point with independent-particle optics (12 atoms, 150 k-points, 1 k-point for the optics, 37 empty bands): 47 s on 4 vCPUs (AMD EPYC).", "Together these used 23 vCPU-minutes."]}}